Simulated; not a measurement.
{"case": "F as an interstitial at the interface of C54-TiSi₂(111) on Si(001)", "method": "The results below are calculated by density functional theory, and not measured. Each follows the name of its functional. The learned potential PET-MAD relaxed 357 starting structures. From its lowest, the roomiest holes and displacements of the best, r²SCAN in our DFT code (PAW, 500 eV, Gaussian smearing of 0.1 eV) relaxed 33 to 0.02 eV/Å on a shifted 3×2 k-mesh, and gave the listed sites' values on 6×4. The slab has a dipole correction. Its two ends are held, at the distance that PET-MAD's relaxation or else the clean cell gave, unless r²SCAN's stress across it was over 0.3 GPa and so reset that. HSE06, also in our DFT code, ran on the whole cell at r²SCAN's structures. Its value is its difference from r²SCAN on 3×2, added to r²SCAN's. Taking that on 2×1 instead moves the energies and shifts that are given by up to 0.03 eV. For 4 of HSE06's sites our DFT code warned that a state with a gap or unpaired electrons might lie lower, which wasn't pursued. Band edges are the bulk crystal's in the same functional, placed in the cell by the potential at its atoms. For the lower density, only each region's lowest site, and any undistorted rival of a distorted one, were relaxed again by r²SCAN in a wider cell, with spin where they had it and values on 3×3. The meshes leave a change of under about 0.03 eV between the densities unresolved. A site has spin only where a moment is given. Nothing has spin–orbit coupling.", "check_against_measurements": "This method failed its check against measurements: r²SCAN missed 14 segregation and partition energies at silicides and germanides by 0.46 eV (root mean square), against 0.28 eV for guessing zero, though nearly all of those rest on one study each and about half weren't at equilibrium. Its shifts at the lowest site missed 22 measured changes in the effective barrier, mostly at unknown densities of dopant, by 0.26 eV, against 0.29 eV for guessing no change, and had the right sign for only 11 of the 15 that were 0.1 eV or more. No measurement tested the segregation energy from the semiconductor's interior, which site is lowest, the barriers themselves, or any value in HSE06 or at the lower density.", "numerical_checks": "In 24 cases at contacts, r²SCAN single points in VASP came within 0.08 eV of our DFT code's for one segregation energy each and any shift, and a finer k-mesh moved those by up to 0.04 eV. A longer search found no lower site for that energy but for a form of Se in Si that only a dense sheet can take. A slab thinner by a fifth moved four dopants' energies at one contact by up to 0.07 eV from the semiconductor's interior and 0.13 eV from the metal's.", "limits": "This is one ordered interface at 0 K, with one dopant atom in each cell. It has no steps, dislocations, vacancies, clusters or second phases, which can dominate a real sample, and nothing tests whether so much of the dopant would dissolve.", "interface": "Calculated figures here are r²SCAN's, unless another method is named. C54-TiSi₂ (space group Fddd, with a = 8.23, b = 4.78 and c = 8.52 Å before straining) is laid with its (111) face on Si(001), and its [1 0 −1] direction along the semiconductor's [1 1 0]. The semiconductor has r²SCAN's own lattice, and the contact is strained to fit it, by −2.5% along that direction and +1.2% across it, with a shear strain of 1.3%. That leaves it under a mean compression of 1.7 GPa, which a relaxed film lacks. That stress raises a dopant's energy inside the contact by about 0.05 eV for each 5 Å³ that it adds, and does the opposite for one that shrinks the crystal. This orientation was picked because it fits a small cell, and needn't be the one in which a real film grows. The Si ends in a plane of 6 Si, with 2 bonds between those atoms. The next plane has 1 Si, and the one over it 4 Ti and 3 Si. At the interface, 1 Si lies off the contact's own sites, and is counted with it. The bonds from the semiconductor to the contact, up to 1.2 times the sum of the covalent radii, are 19 Si–Ti of 2.52 to 3.12 Å and 5 Si–Si of 2.36 to 2.57 Å. The slab has 30 Å of the semiconductor under 16 Å of the contact. The contact's far face is held on the strained crystal's sites, and is bare. Hydrogen closes every bond of the semiconductor's far face. The learned potential PET-MAD searched over where each crystal ends and how the two lie, with single atoms of Ti and Si added or removed, and r²SCAN relaxed 10 of its lowest structures. The lowest of those was taken. Short anneals with that potential then found no lower arrangement of the same atoms. The search may have missed a lower structure, and kept only abrupt ones, so any mixing or further reaction of the two crystals is left out. The structure wasn't compared with a measured one.", "definitions": "The segregation energy is that of the cell with F on the lowest site found at the interface, less that with it on the lowest found in one side's interior, both as an interstitial. It is negative where the dopant prefers the interface, which reaches from about 4.0 Å under the boundary to 3.9 Å over it. The boundary is the height at which Si, below, meets C54-TiSi₂. The energies in sites count from that lowest site at the interface. Every cell is neutral and has one dopant, so in an interior too the dopants form a sheet. Its carriers can pass to the other side, 1 to 2 nm away, so that reference isn't a bulk crystal's at a set Fermi level. The shift is the doped cell's barrier for electrons less the clean cell's, from the electrostatic potential at the deep atoms of each side, so that it includes any band bending in the first 1 to 2 nm. The barrier for holes changes by as much the other way. A barrier lies between the Fermi level and a band edge of bulk Si, and is negative where the Fermi level is in that band. F was also tried in place of Si or Ti, with DFT only where the potential put that near the lowest. Sites that replace different atoms are compared at the chemical potentials that the crystals Si and TiSi₂ set.", "warnings": ["Some of these results are doubtful; see the notes after them."], "dopant_density_in_1e14_per_cm2": 1.12, "segregation_energy_eV": {"from the interior of Si": {"r2SCAN": -1.99, "HSE06": -2.02}, "from the interior of C54-TiSi₂": {"r2SCAN": -3.25, "HSE06": -3.46}}, "electron_barrier_shift_eV": {"r2SCAN": 0.03, "HSE06": 0.03}, "lowest_site_at_the_interface": {"relaxed_in": "r2SCAN", "place": "the interface", "sort": "as an interstitial", "height_over_the_boundary_A": -0.7, "neighbours": "1 Si at 1.74 Å and 1 Ti at 2.18 Å", "largest_move_of_another_atom_A": 1.4}, "partition_energy_eV": {"inside C54-TiSi₂ less inside Si": {"r2SCAN": 1.25, "HSE06": 1.44}}, "barriers_eV": {"r2SCAN": {"clean": {"for electrons": 0.34, "for holes": 0.44}, "doped": {"for electrons": 0.37, "for holes": 0.41}}, "HSE06": {"clean": {"for electrons": 0.49, "for holes": 0.66}, "doped": {"for electrons": 0.52, "for holes": 0.63}}}, "at_a_lower_density_in_r2SCAN": {"dopant_density_in_1e14_per_cm2": 0.56, "segregation_energy_eV": {"from the interior of Si": -1.93, "from the interior of C54-TiSi₂": -3.14}, "electron_barrier_shift_eV": 0.02, "neighbours_at_the_interface": "1 Si at 1.74 Å and 1 Ti at 2.18 Å"}, "over_all_sorts_of_site_in_r2SCAN": {"lowest_sort": {"at the interface": "as an interstitial", "inside Si": "as an interstitial", "inside C54-TiSi₂": "in place of Si"}, "segregation_energy_eV": {"from the interior of Si": -1.99, "from the interior of C54-TiSi₂": -2.7}, "electron_barrier_shift_eV": 0.03}, "sites": [{"relaxed_in": "r2SCAN", "place": "the interior of Si", "sort": "as an interstitial", "height_over_the_boundary_A": -16.1, "neighbours": "2 Si at 1.75 to 1.76 Å", "counts_as_the_interface": false, "energy_eV": {"r2SCAN": 1.99, "HSE06": 2.02}, "raises_the_upper_ends_levels_against_the_lowers_by_eV": {"r2SCAN": 0.43}}, {"relaxed_in": "r2SCAN", "place": "the interior of Si", "sort": "as an interstitial", "height_over_the_boundary_A": -15.2, "neighbours": "2 Si at 1.75 to 1.77 Å", "counts_as_the_interface": false, "energy_eV": {"r2SCAN": 2.08}, "raises_the_upper_ends_levels_against_the_lowers_by_eV": {"r2SCAN": 0.41}}, {"relaxed_in": "r2SCAN", "place": "the interface", "sort": "as an interstitial", "height_over_the_boundary_A": -0.7, "neighbours": "1 Si at 1.74 Å and 1 Ti at 2.18 Å", "largest_move_of_another_atom_A": 1.4, "counts_as_the_interface": true, "energy_eV": {"r2SCAN": 0.0, "HSE06": 0.0}, "electron_barrier_shift_eV": {"r2SCAN": 0.03, "HSE06": 0.03}}, {"relaxed_in": "r2SCAN", "place": "the interface", "sort": "as an interstitial", "height_over_the_boundary_A": -0.4, "neighbours": "1 Si at 1.75 Å and 1 Ti at 2.18 Å", "largest_move_of_another_atom_A": 0.8, "counts_as_the_interface": true, "energy_eV": {"r2SCAN": 0.33}, "electron_barrier_shift_eV": {"r2SCAN": 0.07}}, {"relaxed_in": "r2SCAN", "place": "the interface", "sort": "as an interstitial", "height_over_the_boundary_A": 0.0, "neighbours": "2 Ti at 1.97 to 2.12 Å", "counts_as_the_interface": true, "energy_eV": {"r2SCAN": 0.04, "HSE06": 0.11}, "electron_barrier_shift_eV": {"r2SCAN": 0.0, "HSE06": -0.01}}, {"relaxed_in": "r2SCAN", "place": "the interface", "sort": "as an interstitial", "height_over_the_boundary_A": 0.0, "neighbours": "2 Ti at 2.04 to 2.05 Å", "largest_move_of_another_atom_A": 1.4, "counts_as_the_interface": true, "energy_eV": {"r2SCAN": 0.11}, "electron_barrier_shift_eV": {"r2SCAN": -0.02}}, {"relaxed_in": "r2SCAN", "place": "the interior of C54-TiSi₂", "sort": "as an interstitial", "height_over_the_boundary_A": 9.3, "neighbours": "1 Si at 1.74 Å and 2 Ti at 2.00 to 2.15 Å", "largest_move_of_another_atom_A": 0.8, "counts_as_the_interface": false, "energy_eV": {"r2SCAN": 3.25, "HSE06": 3.46}}, {"relaxed_in": "r2SCAN", "place": "the interior of C54-TiSi₂", "sort": "in place of Si", "height_over_the_boundary_A": 9.5, "neighbours": "2 Ti at 2.08 to 2.23 Å", "replaces_atom": 226, "moved_off_that_site_A": 0.5, "counts_as_the_interface": false, "energy_eV": {"r2SCAN": 2.7}}, {"relaxed_in": "r2SCAN", "place": "the interior of C54-TiSi₂", "sort": "as an interstitial", "height_over_the_boundary_A": 9.9, "neighbours": "1 Si at 1.73 Å and 2 Ti at 1.99 to 2.10 Å", "largest_move_of_another_atom_A": 0.8, "counts_as_the_interface": false, "energy_eV": {"r2SCAN": 3.27}}], "change_in_an_electrons_potential_energy": {"about": "In r²SCAN, with the dopant on that lowest site: the median over the other atoms in slices of 4 Å, against the deep atoms of Si.", "height_over_the_boundary_A": [-30, -26, -22, -18, -14, -10, -6, -2, 2, 6, 10, 14], "eV": [0.0, 0.0, 0.0, 0.0, 0.0, 0.0, 0.0, 0.02, -0.02, -0.03, -0.03, -0.03]}, "structures": {"about": "Cartesian positions in Å, both relaxed in r²SCAN. The doped one has the lowest site at the interface, and began from PET-MAD's relaxed structure. Atoms count from 1.", "cell": [[7.6993, 0.0, 0.0], [0.0, 11.5489, 0.0], [0.0, 0.0, 60.6625]], "boundary_z": 38.3, "held_atoms": [1, 2, 9, 10, 17, 18, 25, 26, 33, 34, 41, 42, 49, 50, 51, 52, 53, 54, 55, 56, 57, 58, 59, 60, 203, 204, 205, 206, 219, 220, 221, 222, 235, 236, 237, 238, 251, 252, 253, 254], "clean": ["Si 1.613 9.619 7.873", "Si 1.961 11.544 9.159", "Si 3.881 7.694 10.517", "Si 3.844 9.618 11.877", "Si 5.769 5.768 13.237", "Si 5.772 7.693 14.598", "Si 7.697 3.843 15.958", "Si 7.697 5.767 17.319", "Si 1.613 1.920 7.873", "Si 1.961 3.844 9.159", "Si 3.881 11.543 10.518", "Si 3.844 1.919 11.877", "Si 5.769 9.618 13.237", "Si 5.772 11.542 14.598", "Si 7.697 7.692 15.958", "Si 7.697 9.617 17.319", "Si 1.613 5.769 7.873", "Si 1.961 7.694 9.159", "Si 3.881 3.844 10.517", "Si 3.844 5.769 11.877", "Si 5.769 1.918 13.237", "Si 5.772 3.843 14.597", "Si 7.697 11.542 15.958", "Si 7.697 1.918 17.319", "Si 5.462 9.619 7.874", "Si 5.810 11.544 9.159", "Si 0.032 7.694 10.517", "Si 7.694 9.618 11.877", "Si 1.920 5.768 13.237", "Si 1.922 7.693 14.597", "Si 3.847 3.843 15.957", "Si 3.847 5.767 17.319", "Si 5.462 1.920 7.873", "Si 5.811 3.844 9.159", "Si 0.032 11.543 10.517", "Si 7.694 1.919 11.877", "Si 1.920 9.618 13.237", "Si 1.922 11.542 14.597", "Si 3.847 7.692 15.958", "Si 3.847 9.617 17.319", "Si 5.462 5.769 7.874", "Si 5.810 7.694 9.159", "Si 0.032 3.844 10.517", "Si 7.694 5.769 11.877", "Si 1.920 1.918 13.237", "Si 1.922 3.843 14.597", "Si 3.847 11.542 15.958", "Si 3.847 1.918 17.318", "H 0.140 9.620 7.670", "H 2.180 9.618 6.500", "H 0.139 1.919 7.671", "H 2.179 1.920 6.500", "H 0.139 5.769 7.670", "H 2.180 5.769 6.500", "H 6.028 9.619 6.500", "H 3.989 9.619 7.672", "H 3.989 1.919 7.672", "H 6.028 1.919 6.500", "H 6.028 5.769 6.500", "H 3.989 5.769 7.673", "Si 1.922 1.918 18.679", "Si 1.922 3.842 20.042", "Si 3.847 11.541 21.400", "Si 3.848 1.915 22.763", "Si 5.773 9.617 24.120", "Si 5.771 11.537 25.488", "Si 7.699 7.697 26.848", "Si 7.698 9.619 28.219", "Si 1.932 5.773 29.555", "Si 1.918 7.683 30.941", "Si 3.842 3.825 32.275", "Si 1.922 5.766 18.680", "Si 1.922 7.691 20.041", "Si 3.847 3.842 21.404", "Si 3.848 5.766 22.766", "Si 5.772 1.914 24.126", "Si 5.774 3.837 25.489", "Si 7.696 11.537 26.847", "Si 0.001 1.908 28.211", "Si 1.924 9.614 29.587", "Si 1.938 11.531 30.966", "Si 3.855 7.686 32.285", "Si 1.922 9.616 18.680", "Si 1.923 11.542 20.039", "Si 3.847 7.690 21.402", "Si 3.847 9.617 22.761", "Si 5.773 5.765 24.128", "Si 5.775 7.696 25.483", "Si 0.002 3.836 26.849", "Si 0.001 5.767 28.201", "Si 1.923 1.901 29.579", "Si 1.928 3.847 30.904", "Si 3.872 0.005 32.345", "Si 5.771 1.918 18.679", "Si 5.771 3.842 20.041", "Si 7.696 11.542 21.398", "Si 7.696 1.914 22.763", "Si 1.921 9.619 24.119", "Si 1.923 11.538 25.488", "Si 3.843 7.698 26.831", "Si 3.843 9.607 28.213", "Si 5.761 5.772 29.539", "Si 5.775 7.672 30.925", "Si 7.695 3.896 32.238", "Si 5.772 5.767 18.680", "Si 5.772 7.691 20.041", "Si 7.696 3.840 21.403", "Si 7.696 5.765 22.763", "Si 1.922 1.913 24.123", "Si 1.921 3.838 25.482", "Si 3.847 11.536 26.853", "Si 3.846 1.913 28.212", "Si 5.768 9.608 29.574", "Si 5.761 11.537 30.927", "Si 7.689 7.646 32.308", "Si 5.771 9.616 18.679", "Si 5.771 11.542 20.038", "Si 7.696 7.691 21.402", "Si 7.696 9.619 22.759", "Si 1.921 5.765 24.123", "Si 1.918 7.695 25.477", "Si 3.844 3.836 26.844", "Si 3.842 5.775 28.182", "Si 5.775 1.917 29.570", "Si 5.760 3.863 30.905", "Si 7.678 11.518 32.282", "Si 3.830 5.750 33.620", "Si 5.869 1.981 35.017", "Si 5.734 3.862 36.501", "Si 0.124 11.241 37.838", "Si 3.899 9.591 33.672", "Si 5.705 5.711 35.012", "Si 5.696 7.583 36.441", "Si 7.649 4.513 37.838", "Si 3.860 1.950 33.712", "Si 5.806 9.567 35.093", "Si 5.909 0.021 36.325", "Si 0.091 7.155 37.721", "Si 0.005 5.739 33.724", "Si 1.812 1.990 34.929", "Si 1.864 3.818 36.444", "Si 3.823 0.622 37.142", "Si 7.676 9.575 33.644", "Si 1.980 5.737 35.074", "Si 1.965 7.712 36.377", "Si 3.824 2.926 37.617", "Si 7.666 1.963 33.528", "Si 1.930 9.582 34.946", "Si 1.792 0.007 36.178", "Si 3.771 7.650 37.939", "Ti 1.725 3.331 39.183", "Ti 4.665 9.131 40.071", "Si 3.154 7.198 40.528", "Si 3.262 5.378 38.974", "Si 2.482 4.306 41.379", "Ti 2.464 0.499 42.938", "Ti 5.565 6.344 43.834", "Si 4.046 4.374 44.209", "Si 4.740 5.311 41.680", "Si 3.982 2.467 42.602", "Ti 5.539 0.287 39.170", "Ti 0.909 6.141 40.026", "Si 6.990 4.340 40.477", "Si 7.066 2.334 39.066", "Si 6.293 1.379 41.383", "Ti 6.310 9.157 42.975", "Ti 1.717 3.456 43.843", "Si 0.180 1.515 44.238", "Si 0.859 2.430 41.706", "Si 0.127 11.156 42.688", "Ti 1.539 9.011 39.182", "Ti 4.736 3.364 40.068", "Si 3.208 1.419 40.447", "Si 3.116 11.001 39.068", "Si 2.390 10.050 41.391", "Ti 2.454 6.279 42.959", "Ti 5.562 0.557 43.862", "Si 4.027 10.153 44.234", "Si 4.690 11.066 41.708", "Si 3.981 8.251 42.633", "Ti 5.570 6.324 39.160", "Ti 0.888 0.459 40.163", "Si 7.080 10.033 40.670", "Si 6.706 9.175 38.554", "Si 6.286 7.250 41.322", "Ti 6.304 3.389 42.945", "Ti 1.711 9.206 43.854", "Si 0.184 7.255 44.225", "Si 0.868 8.129 41.669", "Si 0.132 5.358 42.611", "Si 3.283 1.521 45.115", "Ti 3.290 9.270 46.703", "Ti 6.403 3.544 47.595", "Si 4.872 1.588 47.964", "Si 5.558 2.528 45.438", "Si 4.819 11.232 46.355", "Si 4.126 10.286 48.872", "Ti 4.119 6.479 50.450", "Ti 7.243 0.750 51.350", "Si 5.714 10.343 51.711", "Si 6.411 11.287 49.181", "Si 5.654 8.439 50.104", "Si 4.971 7.536 52.580", "Ti 4.974 3.731 54.163", "Si 7.246 8.537 52.907", "Si 6.501 5.692 53.809", "Si 7.137 10.178 45.141", "Ti 7.141 6.381 46.703", "Ti 2.553 0.657 47.596", "Si 1.024 10.248 47.968", "Si 1.709 11.179 45.443", "Si 0.969 8.343 46.348", "Si 0.275 7.399 48.870", "Ti 0.271 3.592 50.449", "Ti 3.393 9.412 51.350", "Si 1.865 7.455 51.710", "Si 2.560 8.399 49.181", "Si 1.805 5.549 50.106", "Si 1.121 4.649 52.580", "Ti 1.124 0.843 54.163", "Si 3.396 5.649 52.907", "Si 2.651 2.805 53.809", "Si 3.284 7.298 45.125", "Ti 3.294 3.498 46.695", "Ti 6.403 9.315 47.602", "Si 4.873 7.357 47.967", "Si 5.558 8.289 45.449", "Si 4.818 5.463 46.340", "Si 4.127 4.511 48.867", "Ti 4.120 0.705 50.452", "Ti 7.243 6.523 51.352", "Si 5.715 4.566 51.711", "Si 6.410 5.513 49.181", "Si 5.655 2.664 50.102", "Si 4.971 1.762 52.580", "Ti 4.974 9.505 54.163", "Si 7.246 2.762 52.907", "Si 6.501 11.466 53.809", "Si 7.133 4.417 45.113", "Ti 7.140 0.613 46.700", "Ti 2.555 6.428 47.599", "Si 1.020 4.477 47.970", "Si 1.712 5.407 45.443", "Si 0.973 2.573 46.355", "Si 0.277 1.624 48.869", "Ti 0.271 9.368 50.449", "Ti 3.395 3.637 51.348", "Si 1.866 1.680 51.710", "Si 2.560 2.625 49.179", "Si 1.805 11.325 50.103", "Si 1.121 10.423 52.580", "Ti 1.124 6.618 54.163", "Si 3.396 11.424 52.907", "Si 2.651 8.579 53.809"], "doped": ["Si 1.613 9.619 7.749", "Si 1.961 11.544 9.035", "Si 3.883 7.698 10.397", "Si 3.852 9.624 11.759", "Si 5.778 5.777 13.121", "Si 5.785 7.703 14.484", "Si 7.711 3.857 15.846", "Si 7.716 5.782 17.210", "Si 1.613 1.920 7.750", "Si 1.961 3.844 9.035", "Si 3.883 11.548 10.397", "Si 3.852 1.925 11.759", "Si 5.778 9.627 13.121", "Si 5.785 11.553 14.484", "Si 7.711 7.706 15.847", "Si 7.716 9.632 17.211", "Si 1.613 5.769 7.750", "Si 1.961 7.694 9.035", "Si 3.883 3.848 10.396", "Si 3.852 5.774 11.758", "Si 5.778 1.928 13.121", "Si 5.785 3.854 14.484", "Si 7.711 11.556 15.847", "Si 7.716 1.934 17.210", "Si 5.462 9.619 7.750", "Si 5.810 11.544 9.035", "Si 0.033 7.698 10.396", "Si 7.701 9.624 11.758", "Si 1.928 5.777 13.121", "Si 1.935 7.703 14.484", "Si 3.861 3.857 15.846", "Si 3.866 5.782 17.211", "Si 5.462 1.920 7.750", "Si 5.811 3.844 9.035", "Si 0.033 11.548 10.396", "Si 7.701 1.924 11.758", "Si 1.928 9.627 13.121", "Si 1.935 11.553 14.484", "Si 3.862 7.706 15.847", "Si 3.866 9.632 17.210", "Si 5.462 5.769 7.750", "Si 5.810 7.694 9.035", "Si 0.033 3.848 10.397", "Si 7.701 5.774 11.758", "Si 1.928 1.928 13.121", "Si 1.935 3.854 14.483", "Si 3.861 11.556 15.847", "Si 3.866 1.934 17.209", "H 0.140 9.620 7.546", "H 2.180 9.619 6.376", "H 0.139 1.919 7.547", "H 2.179 1.920 6.377", "H 0.139 5.769 7.547", "H 2.180 5.769 6.377", "H 6.028 9.619 6.377", "H 3.989 9.619 7.549", "H 3.989 1.920 7.548", "H 6.028 1.920 6.377", "H 6.028 5.769 6.377", "H 3.989 5.769 7.549", "Si 1.943 1.937 18.573", "Si 1.947 3.862 19.938", "Si 3.874 11.566 21.298", "Si 3.879 1.941 22.664", "Si 5.804 9.646 24.023", "Si 5.806 11.566 25.392", "Si 7.739 7.732 26.752", "Si 7.741 9.654 28.127", "Si 1.974 5.812 29.471", "Si 1.964 7.725 30.859", "Si 3.904 3.869 32.160", "Si 1.942 5.785 18.574", "Si 1.947 7.711 19.938", "Si 3.874 3.865 21.302", "Si 3.879 5.791 22.667", "Si 5.804 1.943 24.030", "Si 5.810 3.867 25.396", "Si 7.735 11.568 26.751", "Si 0.044 1.938 28.117", "Si 1.966 9.652 29.499", "Si 1.986 11.567 30.883", "Si 3.901 7.741 32.205", "Si 1.943 9.635 18.574", "Si 1.947 11.562 19.936", "Si 3.874 7.713 21.300", "Si 3.879 9.642 22.659", "Si 5.806 5.793 24.032", "Si 5.811 7.725 25.388", "Si 0.040 3.870 26.759", "Si 0.046 5.807 28.109", "Si 1.964 1.934 29.492", "Si 1.970 3.882 30.817", "Si 3.923 0.042 32.263", "Si 5.792 1.937 18.572", "Si 5.797 3.862 19.937", "Si 7.722 11.566 21.297", "Si 7.727 1.940 22.665", "Si 1.954 9.648 24.019", "Si 1.961 11.567 25.391", "Si 3.881 7.732 26.739", "Si 3.886 9.641 28.125", "Si 5.807 5.821 29.446", "Si 5.824 7.717 30.846", "Si 7.732 3.939 32.152", "Si 5.792 5.785 18.574", "Si 5.797 7.711 19.937", "Si 7.722 3.864 21.301", "Si 7.727 5.790 22.665", "Si 1.955 1.942 24.027", "Si 1.959 3.868 25.390", "Si 3.884 11.568 26.761", "Si 3.888 1.944 28.124", "Si 5.814 9.647 29.487", "Si 5.814 11.572 30.848", "Si 7.739 7.691 32.235", "Si 5.792 9.635 18.573", "Si 5.796 11.562 19.934", "Si 7.723 7.714 21.301", "Si 7.726 9.644 22.659", "Si 1.954 5.794 24.027", "Si 1.956 7.727 25.380", "Si 3.883 3.869 26.755", "Si 3.883 5.811 28.093", "Si 5.822 1.949 29.479", "Si 5.815 3.906 30.795", "Si 7.733 11.553 32.211", "Si 3.885 5.786 33.507", "Si 5.921 2.009 34.949", "Si 5.782 3.896 36.409", "Si 0.204 11.499 37.747", "Si 3.951 9.640 33.614", "Si 5.732 5.749 34.927", "Si 5.726 7.614 36.364", "Si 7.726 4.567 37.685", "Si 3.940 2.008 33.603", "Si 5.865 9.604 35.033", "Si 5.944 0.062 36.286", "Si 0.092 6.990 37.476", "Si 0.045 5.780 33.645", "Si 1.895 2.092 34.794", "Si 1.953 3.868 36.361", "Si 3.862 0.670 37.109", "Si 7.742 9.615 33.588", "Si 2.046 5.772 34.964", "Si 2.052 7.716 36.293", "Si 3.897 2.979 37.592", "Si 7.714 2.007 33.445", "Si 1.990 9.647 34.909", "Si 1.871 0.156 36.050", "Si 3.830 7.643 37.891", "Ti 1.706 3.332 39.158", "Ti 4.666 9.094 40.062", "Si 3.152 7.175 40.527", "Si 3.182 5.398 38.948", "Si 2.425 4.305 41.373", "Ti 2.451 0.494 42.918", "Ti 5.548 6.322 43.868", "Si 4.022 4.361 44.228", "Si 4.674 5.262 41.732", "Si 3.960 2.475 42.602", "Ti 5.508 0.424 39.141", "Ti 0.869 6.168 40.022", "Si 7.007 4.308 40.463", "Si 7.052 2.405 38.984", "Si 6.278 1.428 41.345", "Ti 6.298 9.170 42.924", "Ti 1.700 3.446 43.845", "Si 0.172 1.488 44.210", "Si 0.843 2.421 41.704", "Si 0.117 11.139 42.609", "Ti 1.646 8.993 39.144", "Ti 4.714 3.384 40.078", "Si 3.190 1.448 40.440", "Si 3.158 11.046 39.057", "Si 2.390 10.043 41.365", "Ti 2.441 6.275 42.960", "Ti 5.546 0.560 43.839", "Si 4.019 10.153 44.215", "Si 4.673 11.085 41.662", "Si 3.961 8.250 42.630", "Ti 5.507 6.203 39.245", "Ti 0.885 0.491 40.120", "Si 6.959 10.227 40.456", "Si 6.985 8.145 39.453", "Si 6.232 7.113 41.491", "Ti 6.292 3.381 42.944", "Ti 1.694 9.215 43.838", "Si 0.176 7.255 44.232", "Si 0.854 8.140 41.685", "Si 0.115 5.355 42.612", "Si 3.273 1.516 45.102", "Ti 3.284 9.273 46.695", "Ti 6.395 3.540 47.593", "Si 4.867 1.580 47.961", "Si 5.554 2.510 45.441", "Si 4.812 11.232 46.338", "Si 4.119 10.285 48.865", "Ti 4.115 6.478 50.448", "Ti 7.239 0.748 51.346", "Si 5.712 10.340 51.712", "Si 6.404 11.283 49.177", "Si 5.649 8.437 50.098", "Si 4.971 7.536 52.580", "Ti 4.974 3.731 54.163", "Si 7.246 8.537 52.907", "Si 6.501 5.692 53.809", "Si 7.123 10.183 45.103", "Ti 7.131 6.384 46.694", "Ti 2.545 0.653 47.587", "Si 1.014 10.248 47.960", "Si 1.699 11.177 45.429", "Si 0.963 8.347 46.344", "Si 0.268 7.400 48.862", "Ti 0.266 3.591 50.447", "Ti 3.390 9.411 51.348", "Si 1.863 7.454 51.710", "Si 2.555 8.397 49.179", "Si 1.798 5.550 50.101", "Si 1.121 4.649 52.580", "Ti 1.124 0.843 54.163", "Si 3.396 5.649 52.907", "Si 2.651 2.805 53.809", "Si 3.274 7.300 45.121", "Ti 3.283 3.490 46.694", "Ti 6.394 9.316 47.591", "Si 4.861 7.362 47.962", "Si 5.548 8.299 45.434", "Si 4.807 5.455 46.350", "Si 4.119 4.507 48.867", "Ti 4.117 0.703 50.449", "Ti 7.238 6.524 51.348", "Si 5.712 4.566 51.712", "Si 6.405 5.510 49.178", "Si 5.648 2.663 50.099", "Si 4.971 1.762 52.580", "Ti 4.974 9.505 54.163", "Si 7.246 2.762 52.907", "Si 6.501 11.466 53.809", "Si 7.128 4.404 45.115", "Ti 7.133 0.603 46.690", "Ti 2.546 6.427 47.598", "Si 1.014 4.472 47.963", "Si 1.701 5.408 45.441", "Si 0.959 2.568 46.343", "Si 0.268 1.623 48.862", "Ti 0.266 9.368 50.447", "Ti 3.390 3.636 51.347", "Si 1.864 1.678 51.709", "Si 2.554 2.619 49.178", "Si 1.801 11.323 50.097", "Si 1.121 10.423 52.580", "Ti 1.124 6.618 54.163", "Si 3.396 11.424 52.907", "Si 2.651 8.579 53.809", "F 0.414 9.781 37.528"]}, "notes_on_the_results": {"warnings": ["Inside C54-TiSi₂, r²SCAN puts F 0.55 eV lower in place of Si, so the main value from there isn't counted from its lowest site."]}, "run_times": ["r²SCAN relaxation in our DFT code, 45 runs (254 to 255 atoms): 312 to 1,143 s each on 16 vCPUs (AMD EPYC).", "search of the dopant's sites with the learned potential PET-MAD (254 atoms): 1,570 s on 16 vCPUs (AMD EPYC).", "r²SCAN single point in our DFT code, 15 runs (2 to 255 atoms): 3 to 870 s each on 16 vCPUs (AMD EPYC).", "r²SCAN relaxation in our DFT code, 6 runs (255 to 509 atoms): 483 to 1,181 s each on 32 vCPUs (AMD EPYC).", "r²SCAN single point in our DFT code, 13 runs (254 to 509 atoms): 448 to 1,483 s each on 32 vCPUs (AMD EPYC).", "HSE06 single point in our DFT code, 10 runs (254 to 255 atoms): 157 to 657 s each on 32 vCPUs (AMD EPYC).", "r²SCAN band edges of a bulk crystal in our DFT code, 2 runs (2 atoms): 5 s each on 16 vCPUs (AMD EPYC).", "HSE06 band edges of a bulk crystal in our DFT code (2 atoms): 7 s on 16 vCPUs (AMD EPYC)."]}